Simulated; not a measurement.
{"formula": "Sc6InS3", "space_group": "P2_1/m", "property": "magnetic moments under pressure", "method": {"name": "r²SCAN, from cells of slightly less and more volume with the shape and atoms relaxed, at 0 K", "program": "dft", "known_error": "In our tests of r²SCAN on three strongly magnetic metals, the net moment's fall with pressure was within 12% of the measured one in two of them, but three times too small in YFe₂, and in 29 crystals whose d ln m/d ln V was 1 or more, another meta-GGA found no magnetic order in half, and typically differed by a factor of two in the rest."}, "caution": "The crystal's structure or ground state is in some doubt; see the notes after the results.", "values": {"log_moment_slope_with_log_volume": 0.85, "hydrostatic_bulk_modulus_GPa": 76.1}, "structure": {"cell": {"a": 10.609, "b": 3.552, "c": 11.285, "beta": 103.64}, "sites": [["Sc", "2e", 0.0282, 0.25, 0.1387], ["Sc", "2e", 0.1998, 0.25, 0.7455], ["Sc", "2e", 0.3152, 0.25, 0.2751], ["Sc", "2e", 0.4169, 0.25, 0.5939], ["Sc", "2e", 0.6843, 0.25, 0.9667], ["Sc", "2e", 0.8735, 0.25, 0.5418], ["In", "2e", 0.5511, 0.25, 0.1768], ["S", "2e", 0.1379, 0.25, 0.9532], ["S", "2e", 0.6458, 0.25, 0.5658], ["S", "2e", 0.967, 0.25, 0.3498]], "relaxed_in": "r²SCAN", "starting_structure": "a calculated one from the Alexandria database"}, "ground_state": {"method": "r²SCAN", "program": "dft", "energy_above_hull_meV_per_atom": 93, "magnetic_order": "antiferromagnetic", "kind_of_order_is_decided_in_this_method": false}, "notes_on_the_results": {"notes": ["With 2% less and more volume (steps of 0.02 in ln V), and the shape and atoms relaxed, in the same magnetic order, the pressure changes by +1.58 and −1.46 GPa, which is a bulk modulus of 76.1 GPa. Each 1% of volume changes a by 0.28%, b by 0.32% and c by 0.36%, and the angles too.", "The integral of the spin density's size, which is 0.17 μB per atom, changes by −1.77% when squeezed and by +1.64% when stretched, so d ln m/d ln V is 0.85.", "The remaining notes are on the crystal's structure and ground state.", "The magnetic order is undecided, since the lowest states are too close to rank with confidence. DFT often gives a metal weak moments that the real one lacks, so this one's may not be real."]}, "run_times": {"this_property": ["r²SCAN relaxation in a fixed cell, 9 runs (40 atoms, 120 k-points, spin-polarised): from 13 min (5 steps) to 23 min (6 steps) on 16 vCPUs, summing to 2.7 h."]}}